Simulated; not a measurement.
{"material": "amorphous Y₀.₇Ta₀.₃O₁.₅₄N₀.₁₇ on GaN", "family": "amorphous insulators on GaN and silicon carbide", "design": {"channel": "GaN", "host": "Y", "guest": "Ta", "share": 0.3, "nitrogen": 0.1}, "what": "one cell of amorphous Y₀.₇Ta₀.₃O₁.₅₄N₀.₁₇", "formula": "Ta11Y25N6O56", "method": "Quenched from the melt with the learned potential PET-MAD, which also gave the vibrations, and relaxed with its cell in r²SCAN (our DFT code). The gap with vibrations is from one snapshot, so its difference from the gap at rest is noisy. A gap is at Γ. It passes over one filled level for every 20 anions, and up to as many empty ones that are spread over fewer than ten atoms. The optical permittivity is from r²SCAN in VASP.", "check_against_measurements": {"summary": "Barriers for holes were compared with 18 photoemission values from three groups, mostly of simple oxides on GaN. A change of insulator within one group's values was 0.63 eV off, against 1.03 eV for predicting no change, but among the metal oxides alone it was hardly better than predicting no change. Barriers for electrons failed the same check (1.6 eV off, no better than no change), and oxynitrides, the interface's own dipole and the other properties are unchecked.", "properties": {"barrier for holes": {"bar": "missed, with an error in a change of 0.63 eV, where 0.5 was allowed and predicting no change gives 1.03", "least_change_taken_as_resolved": "0.65 eV"}}, "failed": {"barrier for electrons": "an error in a change of 1.63 eV, against a bar of 0.50 and 1.60 for predicting no change"}}, "known_limit": "Against 12 measured cases on GaN and SiC, ten of this method's conduction edges were within about 0.8 eV, as often high as low. MgO's was about 3 eV too low, and that of an oxide of Al and Ti 1.5 eV too high. So a change in the barrier for electrons between insulators was no better than predicting none.", "caveats": ["By our own rule, a cell is partly crystallised if its cations' strongest Bragg peak is over half a perfect crystal's. Glassy ones have 0.15 to 0.4 of it, and some lie between.", "The hybrid's gaps of these glasses can miss those of real films by about 2 eV either way. Silica's is 9.9 eV against a measured 8.9 (Afanas'ev and Stesmans, 2000), and MgO's barriers on GaN are 2.3 eV for holes and 0.1 for electrons, against a measured 1.2 and 2.8 (Supardan and colleagues, 2019)."], "quench_ps": 14.4, "partly_crystallised": false, "density_g_cm3": 6.301, "optical_permittivity_zz": 4.295, "gap_ev": {"r2scan": 3.45, "hse06": 4.349, "dielectric_dependent_pbe0": 4.962, "dielectric_dependent_pbe0_with_vibrations": 4.993}, "cations": {"Ta": {"anions_around": 5.727, "median_bond_angstrom": 1.997}, "Y": {"anions_around": 6.88, "median_bond_angstrom": 2.322}}, "largest_force_left_ev_angstrom": 0.019, "structure_from_learned_potential": {"lattice_angstrom": [[11.244, 0.0, 0.0], [0.0, 11.244, 0.0], [0.0, 0.0, 11.244]], "sites_fractional": [["O", 0.0646, 0.2068, 0.248], ["Ta", 0.0024, 0.1545, 0.3987], ["Ta", 0.5535, 0.5805, 0.2361], ["N", 0.4178, 0.5694, 0.1189], ["Y", 0.5383, 0.4162, 0.476], ["Y", 0.2286, 0.0514, 0.5953], ["O", 0.2636, 0.0097, 0.8446], ["O", 0.1889, 0.5036, 0.4526], ["Y", 0.7783, 0.259, 0.9967], ["O", 0.2651, 0.2501, 0.6704], ["O", 0.1822, 0.1276, 0.074], ["O", 0.1594, 0.504, 0.6797], ["O", 0.539, 0.2669, 0.745], ["N", 0.307, 0.784, 0.1787], ["Y", 0.7206, 0.1337, 0.3656], ["Y", 0.0498, 0.7281, 0.047], ["O", 0.5881, 0.936, 0.7513], ["O", 0.7386, 0.4136, 0.8766], ["O", 0.459, 0.7313, 0.653], ["Ta", 0.7852, 0.5637, 0.9744], ["O", 0.0712, 0.0548, 0.7301], ["Y", 0.7491, 0.823, 0.1851], ["O", 0.0783, 0.8861, 0.1755], ["O", 0.3674, 0.0139, 0.2118], ["O", 0.6328, 0.4838, 0.6305], ["O", 0.0304, 0.0181, 0.5043], ["O", 0.8784, 0.7768, 0.3366], ["O", 0.9808, 0.4334, 0.296], ["O", 0.6244, 0.006, 0.2289], ["Y", 0.5816, 0.1064, 0.6412], ["N", 0.2198, 0.7879, 0.9213], ["Y", 0.0646, 0.3865, 0.1206], ["O", 0.4675, 0.8474, 0.3865], ["Y", 0.2465, 0.9499, 0.048], ["N", 0.8775, 0.234, 0.4688], ["O", 0.0524, 0.7511, 0.7266], ["O", 0.7664, 0.2366, 0.1953], ["Y", 0.2585, 0.5799, 0.2655], ["Ta", 0.0442, 0.468, 0.7982], ["O", 0.123, 0.2632, 0.4844], ["Y", 0.9825, 0.4313, 0.4825], ["Y", 0.3921, 0.3769, 0.0498], ["Ta", 0.3923, 0.33, 0.7712], ["O", 0.7324, 0.7302, 0.5715], ["Y", 0.0397, 0.8779, 0.3609], ["Y", 0.9731, 0.0519, 0.1112], ["O", 0.4215, 0.0085, 0.6008], ["Y", 0.1775, 0.6845, 0.5896], ["O", 0.4526, 0.2134, 0.144], ["O", 0.8555, 0.6886, 0.079], ["Y", 0.889, 0.05, 0.6454], ["Y", 0.547, 0.5987, 0.7643], ["O", 0.8564, 0.9015, 0.758], ["N", 0.7164, 0.663, 0.8576], ["O", 0.9536, 0.5903, 0.8799], ["O", 0.9351, 0.3914, 0.6923], ["Y", 0.7256, 0.9711, 0.8812], ["Ta", 0.4241, 0.73, 0.0572], ["O", 0.5993, 0.4263, 0.2893], ["Y", 0.795, 0.4187, 0.2413], ["O", 0.4421, 0.5749, 0.3631], ["O", 0.2053, 0.7668, 0.4028], ["Y", 0.4046, 0.8764, 0.7852], ["O", 0.879, 0.4244, 0.0634], ["Ta", 0.2569, 0.3672, 0.5301], ["O", 0.463, 0.7209, 0.8968], ["Y", 0.5681, 0.8489, 0.5506], ["Ta", 0.5223, 0.0613, 0.1109], ["O", 0.3876, 0.437, 0.6195], ["Ta", 0.3247, 0.8799, 0.3209], ["Y", 0.7409, 0.3431, 0.6957], ["Y", 0.2696, 0.1864, 0.2503], ["O", 0.2324, 0.8643, 0.6596], ["O", 0.7068, 0.0055, 0.5228], ["O", 0.225, 0.014, 0.3857], ["O", 0.3364, 0.2504, 0.9048], ["Ta", 0.8114, 0.6616, 0.4436], ["O", 0.9636, 0.6418, 0.5264], ["O", 0.3574, 0.3033, 0.4191], ["Y", 0.8601, 0.7161, 0.7306], ["O", 0.6717, 0.5297, 0.1023], ["N", 0.1143, 0.3735, 0.9097], ["O", 0.2572, 0.377, 0.1851], ["O", 0.8119, 0.9458, 0.0574], ["Ta", 0.1287, 0.8827, 0.8123], ["O", 0.454, 0.9344, 0.0131], ["O", 0.5687, 0.7478, 0.1411], ["O", 0.7965, 0.4948, 0.4382], ["O", 0.6788, 0.6692, 0.3264], ["O", 0.0487, 0.948, 0.9494], ["O", 0.6271, 0.1155, 0.9914], ["O", 0.907, 0.0354, 0.3079], ["Y", 0.1351, 0.1704, 0.8855], ["O", 0.9491, 0.1854, 0.9752], ["O", 0.759, 0.1459, 0.7588], ["O", 0.4311, 0.4627, 0.8649], ["O", 0.1187, 0.58, 0.1347], ["O", 0.6216, 0.2444, 0.5016]]}, "structure_after_r2scan": {"lattice_angstrom": [[11.679, -0.366, -0.528], [-0.366, 10.819, -0.242], [-0.528, -0.242, 10.873]], "sites_fractional": [["O", 0.053, 0.1717, 0.2329], ["Ta", 0.9612, 0.1678, 0.3813], ["Ta", 0.5602, 0.5969, 0.2228], ["N", 0.418, 0.5763, 0.1095], ["Y", 0.499, 0.4135, 0.4569], ["Y", 0.2042, 0.0592, 0.6166], ["O", 0.2601, 0.0075, 0.8344], ["O", 0.2472, 0.5049, 0.4467], ["Y", 0.7887, 0.2581, 0.9284], ["O", 0.2347, 0.2528, 0.6976], ["O", 0.1661, 0.095, 0.0528], ["O", 0.1395, 0.4838, 0.643], ["O", 0.5602, 0.2923, 0.7233], ["N", 0.3318, 0.8003, 0.177], ["Y", 0.6929, 0.1213, 0.3897], ["Y", 0.0529, 0.7239, 0.0796], ["O", 0.566, 0.8894, 0.7038], ["O", 0.7306, 0.4392, 0.8576], ["O", 0.3966, 0.7064, 0.6244], ["Ta", 0.7965, 0.5751, 0.9891], ["O", 0.0586, 0.0316, 0.7448], ["Y", 0.7529, 0.8536, 0.2126], ["O", 0.0525, 0.8848, 0.2019], ["O", 0.3545, 0.0491, 0.2444], ["O", 0.6048, 0.531, 0.599], ["O", 0.0151, 0.0402, 0.4934], ["O", 0.876, 0.8256, 0.3726], ["O", 0.9509, 0.355, 0.2967], ["O", 0.622, 0.9992, 0.2285], ["Y", 0.6027, 0.0941, 0.6838], ["N", 0.2677, 0.7926, 0.9283], ["Y", 0.0505, 0.3681, 0.1191], ["O", 0.4684, 0.8855, 0.4286], ["Y", 0.3358, 0.0317, 0.0352], ["N", 0.8614, 0.2432, 0.4869], ["O", 0.0805, 0.6977, 0.7505], ["O", 0.7201, 0.2215, 0.1249], ["Y", 0.2801, 0.5883, 0.2616], ["Ta", 0.0464, 0.5128, 0.7917], ["O", 0.113, 0.273, 0.4699], ["Y", 0.9803, 0.4378, 0.485], ["Y", 0.4129, 0.357, 0.077], ["Ta", 0.4067, 0.2753, 0.774], ["O", 0.7823, 0.7284, 0.596], ["Y", 0.0626, 0.863, 0.3924], ["Y", 0.9809, 0.0314, 0.0833], ["O", 0.4094, 0.1021, 0.6994], ["Y", 0.2137, 0.6696, 0.573], ["O", 0.4881, 0.1716, 0.0964], ["O", 0.8668, 0.7054, 0.1097], ["Y", 0.8787, 0.0588, 0.6488], ["Y", 0.5599, 0.5411, 0.7932], ["O", 0.8135, 0.9285, 0.7816], ["N", 0.7267, 0.6811, 0.8711], ["O", 0.9507, 0.6015, 0.911], ["O", 0.9175, 0.4554, 0.6807], ["Y", 0.6636, 0.8706, 0.8858], ["Ta", 0.4194, 0.7442, 0.04], ["O", 0.5635, 0.4184, 0.2558], ["Y", 0.7711, 0.3967, 0.2298], ["O", 0.4711, 0.6053, 0.3675], ["O", 0.227, 0.7579, 0.3879], ["Y", 0.397, 0.862, 0.7635], ["O", 0.869, 0.4221, 0.0654], ["Ta", 0.2455, 0.3687, 0.5539], ["O", 0.4827, 0.7103, 0.8787], ["Y", 0.5582, 0.7465, 0.5376], ["Ta", 0.6168, 0.08, 0.0757], ["O", 0.3853, 0.4212, 0.6625], ["Ta", 0.3345, 0.8992, 0.3308], ["Y", 0.7368, 0.3697, 0.6341], ["Y", 0.2353, 0.1834, 0.2901], ["O", 0.2088, 0.8602, 0.6506], ["O", 0.7075, 0.0131, 0.5409], ["O", 0.224, 0.003, 0.4176], ["O", 0.3314, 0.2245, 0.9231], ["Ta", 0.8313, 0.6792, 0.4489], ["O", 0.9987, 0.6576, 0.4789], ["O", 0.3419, 0.2786, 0.4544], ["Y", 0.8816, 0.7536, 0.7804], ["O", 0.685, 0.5415, 0.1145], ["N", 0.1026, 0.4025, 0.9004], ["O", 0.2624, 0.3589, 0.191], ["O", 0.7637, 0.9655, 0.0523], ["Ta", 0.1492, 0.865, 0.8282], ["O", 0.4954, 0.9314, 0.9907], ["O", 0.5789, 0.7541, 0.1324], ["O", 0.8058, 0.5017, 0.4206], ["O", 0.6823, 0.696, 0.3472], ["O", 0.0221, 0.8645, 0.9312], ["O", 0.6397, 0.0997, 0.8988], ["O", 0.8524, 0.0568, 0.2893], ["Y", 0.1353, 0.1916, 0.88], ["O", 0.9626, 0.1976, 0.9753], ["O", 0.7822, 0.2026, 0.7308], ["O", 0.4694, 0.4057, 0.8991], ["O", 0.1102, 0.5638, 0.1685], ["O", 0.6164, 0.2709, 0.4832]]}, "run_times": ["r²SCAN and HSE06 on the channel's crystal in our DFT code (4 atoms): 11 s on 16 vCPUs (Intel Xeon).", "melt, quench and vibrations of the glass with PET-MAD, 6 runs (98 atoms): 723 to 1,989 s each on 4 vCPUs (AMD EPYC, Intel Xeon).", "r²SCAN relaxation of the glass in our DFT code, 6 runs (98 atoms): 252 to 1,054 s each on 16 vCPUs (AMD EPYC, Intel Xeon).", "levels of the glass in our DFT code, once with HSE06 and twice with dielectric-dependent PBE0, 6 runs (98 atoms): 212 to 348 s each on 16 vCPUs (AMD EPYC, Intel Xeon).", "melt and quench of the insulator on the channel with PET-MAD, 10 runs (285 atoms): 1,386 to 3,590 s each on 16 vCPUs (AMD EPYC).", "r²SCAN relaxation of the stack in our DFT code, 10 runs (375 atoms): 391 to 868 s each on 16 vCPUs (AMD EPYC, Intel Xeon)."]}